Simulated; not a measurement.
{"formula": "MgTi2VO6", "space_group": "R3", "property": "orbital make-up of the electronic states", "method": {"name": "r²SCAN+U (U = 1.4 eV on Ti and 1 eV on V), with Löwdin's projections of the states", "program": "our DFT code", "known_error": "In our tests on eleven compounds of Cr to Ni, VASP's U, which acts on other orbitals than our DFT code's, gave the d states 1 to 9 points more of the valence edge, in one made the lowest empty state another band's, and moved the d states' centre up by up to 0.4 eV and the anion's p down by up to 0.6 in the five where those were compared, while another choice of orbitals often changes a share by 10 to 60% of itself."}, "notes": ["Our DFT code projects the states on free atoms' orbitals, made orthogonal by Löwdin's method, and our own script averages over energy, so counts and shares are approximate.", "A shell's centre is the mean energy of the middle 80% of its filled states, over all its element's atoms, and its marks are the means around their 10% and 90% points. Its count includes its share of the bonds, so a formally empty shell has one too.", "What a shell has below the lowest energy that is counted, as in the 2s bands of N, O and F, is left out, so its count can be short.", "Energies are from the valence-band top, and states are counted down to −12 eV. A shell may have gaps between its marks, so its centre is a mean and needn't be a level. Weight in a distant band can pull a mark far out, and the centre too.", "The U lowers the filled states of the shell that it acts on and raises the empty ones, so these figures depend on its size.", "The shares of the highest filled and the lowest empty state are means over any states that are degenerate with them. Those within 0.3 eV can differ, since a flatter band nearby can outweigh that state.", "The rest of the states lies in shells that aren't named, such as most elements' outer s, or in no orbital, as between the atoms. Most metals' empty p shells aren't projected on, so their neighbours' counts and shares take in part of that weight.", "The remaining notes are on the crystal's structure and ground state.", "In our tests on oxides, the gap in r²SCAN with a U missed measured ones by 0.5 eV on average, and was about as often too wide as too narrow.", "r²SCAN+U can choose the wrong magnetic order, or give one to a crystal that really has none."], "values": {"filled_shells": {"Ti 3d": {"electrons_per_atom": 1.9, "centre_eV": -5.58, "lower_mark_eV": -7.0, "upper_mark_eV": -2.2}, "V 3d": {"electrons_per_atom": 3.4, "centre_eV": -1.47, "lower_mark_eV": -6.0, "upper_mark_eV": -0.1}, "O 2p": {"electrons_per_atom": 5.0, "centre_eV": -5.01, "lower_mark_eV": -6.8, "upper_mark_eV": -3.5}}, "shares_within_0.3_eV_of_the_valence_band_top_percent": {"V 3d": 76, "O 2p": 11, "Ti 3d": 11, "the rest": 2}, "shares_within_0.3_eV_of_the_conduction_band_bottom_percent": {"Ti 3d": 84, "O 2p": 8, "V 3d": 6, "the rest": 2}, "shares_of_the_highest_filled_state_percent": {"V 3d": 79, "O 2p": 11, "Ti 3d": 8, "the rest": 2}, "shares_of_the_lowest_empty_state_percent": {"Ti 3d": 84, "V 3d": 7, "O 2p": 6, "the rest": 3}}, "structure": {"cell": {"a": 5.081, "c": 13.844}, "sites": [["Mg", "3a", 0, 0, 0], ["Ti", "3a", 0, 0, 0.2099], ["Ti", "3a", 0, 0, 0.712], ["V", "3a", 0, 0, 0.5062], ["O", "9b", 0.0368, 0.3459, 0.2734], ["O", "9b", 0.0428, 0.6947, 0.7727]], "relaxed_in": "r²SCAN+U (U = 1.4 eV on Ti and 1 eV on V)", "starting_structure": "a calculated one from the Alexandria database"}, "ground_state": {"method": "r²SCAN+U", "program": "our DFT code", "energy_above_hull_meV_per_atom": 21, "magnetic_order": "antiferromagnetic"}, "run_times": {"this_property": ["Our DFT code, r²SCAN+U single point with density of states (20 atoms, 7×7×7 k-mesh, 13×13×13 k-mesh for the density of states, spin-polarised): 1.7 min on 16 vCPUs (AMD EPYC)."]}}